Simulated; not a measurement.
{"formula": "UCr6P4", "space_group": "Pmmn", "property": "orbital make-up of the electronic states", "method": {"name": "r²SCAN, with Löwdin's projections of the states", "program": "our DFT code", "known_error": "In our tests on 61 crystals, our DFT code and VASP agreed within 0.05 eV on a centre and 1 point on a share nine times in ten, but another choice of orbitals often changes a share by 10 to 60% of itself, and typically moves a centre by 0.1 eV, or by 0.3 for an early metal's d and 0.7 for a metal's p."}, "notes": ["Our DFT code projects the states on free atoms' orbitals, made orthogonal by Löwdin's method, and our own script averages over energy, so counts and shares are approximate.", "A shell's centre is the mean energy of the middle 80% of its filled states, over all its element's atoms, and its marks are the means around their 10% and 90% points. Its count includes its share of the bonds, so a formally empty shell has one too.", "Energies are from the Fermi level, and states are counted down to −12 eV, or −17 for U 6d, Cr 3d and P 3p. A shell may have gaps between its marks, so its centre is a mean and needn't be a level. Weight in a distant band can pull a mark far out, and the centre too.", "In reality the 5f states of U are much changed by spin–orbit coupling and by correlation, which are left out, so their figures are only a rough guide.", "Densities of states are of both spins, and are converged to about 5%, except beside narrow peaks and in dips. Those at the Fermi level are averaged over about 0.1 eV, so beside a steep edge they take in its tail.", "The rest of the states lies in shells that aren't named, such as most elements' outer s, or in no orbital, as between the atoms. Most metals' empty p shells aren't projected on, so their neighbours' counts and shares take in part of that weight.", "The d shell of U is wide enough to take in part of the neighbours' states, so its weight in the filled states and at the Fermi level can be too high.", "The remaining notes are on the crystal's structure and ground state.", "r²SCAN puts the magnetic metals Cr, Fe and Co too low in energy beside many of their compounds, so one that has been made can seem unstable, most of all where that element is among its competing phases.", "A partly filled 5f shell has several states in r²SCAN, and a calculation can end in one that is up to 0.1 eV per atom above the lowest, with another gap and another ranking of the magnetic orders. In our tests, r²SCAN's volumes for metals with moments on uranium ran from 4% too small to 7% too large.", "DFT can miss strong correlation in the 5f bands of uranium, so the real states at the Fermi level may be quite different.", "r²SCAN can give a metal moments that are too large, or that the real one lacks, and can choose the wrong order.", "r²SCAN's large moments on Cr made several metals' volumes over 5% too large in our tests."], "caution": "The crystal's structure or ground state is in some doubt; see the notes after the results.", "structure": {"origin_choice": 2, "cell": {"a": 3.576, "b": 7.15, "c": 12.116}, "sites": [["U", "2a", 0.25, 0.25, 0.1795], ["Cr", "2b", 0.25, 0.75, 0.2155], ["Cr", "2b", 0.25, 0.75, 0.6111], ["Cr", "4e", 0.25, 0.0588, 0.9259], ["Cr", "4e", 0.25, 0.5477, 0.4117], ["P", "2a", 0.25, 0.25, 0.5167], ["P", "2b", 0.25, 0.75, 0.0062], ["P", "4e", 0.25, 0.0217, 0.7263]], "relaxed_in": "r²SCAN", "starting_structure": "a calculated one from the Materials Project"}, "values": {"filled_shells": {"U 6d": {"electrons_per_atom": 2.9, "centre_eV": null, "lower_mark_eV": null, "upper_mark_eV": -1.0}, "U 5f": {"electrons_per_atom": 3.0, "centre_eV": -0.79, "lower_mark_eV": -2.9, "upper_mark_eV": -0.2}, "Cr 3d": {"electrons_per_atom": 5.1, "centre_eV": -2.36, "lower_mark_eV": -5.4, "upper_mark_eV": -0.7}, "P 3p": {"electrons_per_atom": 3.7, "centre_eV": -4.65, "lower_mark_eV": -6.5, "upper_mark_eV": -2.0}}, "states_at_the_fermi_level_per_eV_per_atom": 0.48, "mean_states_per_eV_per_atom_in_ranges_from_the_fermi_level": {"−1.5 to 0 eV": 0.8, "−0.3 to 0 eV": 0.55, "0 to 0.3 eV": 0.52, "0 to 1.5 eV": 0.93}, "shares_at_the_fermi_level_percent": {"Cr 3d": 59, "U 5f": 24, "P 3p": 6, "U 6d": 5, "the rest": 6}, "states_at_the_fermi_level_per_eV_per_atom_of_its_element": {"U 6d": 0.26, "U 5f": 1.28, "Cr 3d": 0.52, "P 3p": 0.081}}, "ground_state": {"method": "r²SCAN", "program": "our DFT code", "energy_above_hull_meV_per_atom": 23, "magnetic_order": "antiferromagnetic"}, "notes_on_the_results": {"notes": ["Part of U 6d lies far down, among the s bands, which pull its lower mark down to −10.5 eV, and can pull its centre too, which comes out at −4.06 eV, so neither is given as a value.", "Within 1.5 eV of the Fermi level the density of states, per eV and atom and averaged over about 0.1 eV, is highest (1.32) at the upper end of that range. Within 1.5 eV of the Fermi level it is lowest (0.47) at −0.05 eV.", "The remaining notes are on the crystal's structure and ground state.", "The ground state's moments on uranium are the spins alone, without the orbital moments that spin–orbit coupling brings. The real moments on uranium, and their order, may be quite different, and in many such metals they vanish."]}, "run_times": {"this_property": ["Our DFT code, r²SCAN single point with density of states (44 atoms, 150 k-points, 486-point k-mesh for the density of states, spin-polarised): 6.3 min on 16 vCPUs (AMD EPYC)."]}}